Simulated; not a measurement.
{"formula": "MgTaNi14", "space_group": "P4/mmm", "property": "electric field gradients and quadrupole couplings", "method": {"name": "r²SCAN", "program": "our DFT code", "known_error": "In our tests on 74 crystals, none a known magnet or with a U, 83 quadrupole couplings lay typically 10% from the measured ones, but small ones can be far off, and in four salts with nearly degenerate d orbitals Fe's Mössbauer splittings were mostly 1.6 to 3 times too large."}, "notes": ["The gradients are for atoms at rest. Vzz is the tensor's principal value of largest size. A coupling is the size of eQVzz/h, for the isotope's tabulated quadrupole moment Q (Stone, IAEA, INDC(NDS)-0833, 2021). A site's number counts its element's sites in the structure's order.", "Spin–orbit coupling is left out, which can move the gradients at and beside Ta. In our tests it moved some heavy elements' by next to nothing, and Bi's in Bi₂Se₃ by over half.", "The gradients are those of the magnetic state, whose order, uneven filling of the orbitals or slight distortion can give a site a gradient or an asymmetry that the structure's symmetry forbids. Where it makes a site's atoms differ, the largest is given. An NQR line leaves out the hyperfine field of that order, which would split it.", "The remaining notes are on the crystal's structure and ground state.", "r²SCAN can give a metal moments that are too large, or that the real one lacks, and can choose the wrong order."], "caution": "Some of these results are doubtful; see the notes after them.", "structure": {"cell": {"a": 5.025, "c": 7.096}, "sites": [["Mg", "1a", 0, 0, 0], ["Ta", "1c", 0.5, 0.5, 0], ["Ni", "1b", 0, 0, 0.5], ["Ni", "1d", 0.5, 0.5, 0.5], ["Ni", "2e", 0, 0.5, 0.5], ["Ni", "2f", 0, 0.5, 0], ["Ni", "8r", 0.251, 0.251, 0.2611]], "relaxed_in": "r²SCAN", "starting_structure": "a calculated one from the Alexandria database"}, "values": {"sites": {"Mg": {"Vzz_1e21_V_per_m2": 0.09, "asymmetry": 0.0, "Vzz_axis": "along c", "isotope": "25Mg", "quadrupole_coupling_size_MHz": 0.423, "highest_NQR_line_MHz": 0.127}, "Ta": {"Vzz_1e21_V_per_m2": -5.12, "asymmetry": 0.0, "isotope": "181Ta", "quadrupole_coupling_size_MHz": 392, "highest_NQR_line_MHz": 84.1}, "Ni1": {"Vzz_1e21_V_per_m2": -2.13, "asymmetry": 0.0, "isotope": "61Ni", "quadrupole_coupling_size_MHz": 8.36, "highest_NQR_line_MHz": 4.18}, "Ni2": {"Vzz_1e21_V_per_m2": 2.36, "asymmetry": 0.0, "isotope": "61Ni", "quadrupole_coupling_size_MHz": 9.23, "highest_NQR_line_MHz": 4.62}, "Ni3": {"Vzz_1e21_V_per_m2": 1.44, "asymmetry": 0.56, "isotope": "61Ni", "quadrupole_coupling_size_MHz": 5.64, "highest_NQR_line_MHz": 2.96}, "Ni4": {"Vzz_1e21_V_per_m2": 3.63, "asymmetry": 0.54, "isotope": "61Ni", "quadrupole_coupling_size_MHz": 14.2, "highest_NQR_line_MHz": 7.44}, "Ni5": {"Vzz_1e21_V_per_m2": 0.6, "asymmetry": 0.9, "isotope": "61Ni", "quadrupole_coupling_size_MHz": 2.34, "highest_NQR_line_MHz": 1.32}}}, "ground_state": {"method": "r²SCAN", "program": "our DFT code", "energy_above_hull_meV_per_atom": 43, "magnetic_order": "ferromagnetic"}, "notes_on_the_results": {"notes": ["The gradient at Ni1, Ni2, Ni3, Ni4 and Ni5 is less sure than the known error says. In our repeats of gradients over 0.3 × 10²¹ V/m² that passed our other checks, our DFT code's and VASP's sizes differed by over a quarter at 17 of 48 sites of Ni and 12 of 44 of Ir, against 4% of all others.", "At Ta, Ni1, Ni2, Ni3, Ni4 and Ni5, a coarser mesh of k-points may change the gradient by up to a quarter, or by 0.04 × 10²¹ V/m² where it is small.", "Where the asymmetry is near 1, Vzz's sign and axis say little."]}, "run_times": {"this_property": ["Our DFT code, r²SCAN single point with electric field gradients, 2 runs (16 atoms, spin-polarised): 75 s (490 k-points) and 2.9 min (972 k-points) on 16 vCPUs (Intel Xeon)."]}}